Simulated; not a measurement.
{"formula": "HfP2O6Cl2", "space_group": "P-3m1", "property": "relaxed structure and formation energy", "method": {"name": "r²SCAN+rVV10", "program": "dft", "known_error": "On layered crystals in our tests, it missed measured formation enthalpies by 0.08 eV per atom and volumes by 1.9% on average. Its competing phases and elements may have used any of our builds. Put on one zero, their energies agreed within 0.13 meV per atom in nine of ten, but about one magnetic run in fifty ended in another state."}, "notes": ["The values with spin–orbit coupling rest on a further run, with no atom moved. All the others leave it out.", "The hull is built from a list of measured and predicted phases of these elements, in the same method. Most of those were relaxed by a learned potential and then loosely by DFT, which in a few left the potential's cell as it was.", "In our tests the cohesive energies of 22 transition metals missed by 0.4 eV per atom on average, and a compound carries its elements' errors in proportion.", "The formation energy is relative to hcp Hf, black P (measured enthalpies usually start from red P or else from white P, which lies higher), O₂ molecules and Cl₂ molecules.", "Our list of phases has no other structure of this formula, so none was compared.", "The gap in r²SCAN+rVV10 is typically 20 to 30% too narrow, by our tests."], "structure": {"cell": {"a": 5.483, "c": 6.612}, "sites": [["Hf", "1a", 0, 0, 0], ["P", "2d", "1/3", "2/3", 0.2383], ["O", "6i", 0.1803, 0.8197, 0.173], ["Cl", "2d", "1/3", "2/3", 0.5409]], "relaxed_in": "r²SCAN+rVV10", "before_relaxation": {"source": "a calculated one from the Open Quantum Materials Database", "space_group": "P-3m1", "cell": {"a": 5.522, "c": 6.169}, "sites": [["Hf", "1a", 0, 0, 0], ["P", "2d", "1/3", "2/3", 0.2492], ["O", "6i", 0.1805, 0.8195, 0.1799], ["Cl", "2d", "1/3", "2/3", 0.5714]]}}, "values": {"formation_energy_eV_per_atom": -2.541, "energy_above_hull_meV_per_atom": 19, "cohesive_energy_eV_per_atom": 5.59, "band_gap_eV": 5.16, "gap_is_direct": false, "least_direct_gap_eV": 5.33, "density_g_per_cm3": 3.93, "volume_Å3_per_atom": 15.65, "magnetic_order": "none", "formation_energy_with_spin_orbit_eV_per_atom": -2.539, "band_gap_with_spin_orbit_eV": 5.12, "least_direct_gap_with_spin_orbit_eV": 5.26, "dimensions_of_bonding": 2, "is_polar": false, "nearest_neighbours_Å": {"P–O": 1.52, "P–Cl": 2.0, "Hf–O": 2.06}, "neighbours": {"Hf": "6 O at 2.06 Å [HfO₆ octahedron]", "P": "3 O at 1.52 Å and 1 Cl at 2.00 Å", "O": "1 P at 1.52 Å and 1 Hf at 2.06 Å (P–O–Hf 163°)", "Cl": "1 P at 2.00 Å"}, "lowest_mixture_of_other_formulas": [{"formula": "HfP2O7", "space_group": "P2_1/c", "share_of_atoms": 0.682, "formation_energy_eV_per_atom": -2.908, "structure_is_from": "the Materials Project"}, {"formula": "HfP2O3Cl8", "space_group": "P2_1/c", "share_of_atoms": 0.318, "formation_energy_eV_per_atom": -1.812, "structure_is_by_analogy": true}], "energy_above_that_mixture_meV_per_atom": 19}, "notes_on_the_results": {"notes": ["DFT reaches this structure both by itself and after a learned potential has taken the relaxation's first steps. No distortion of lower symmetry was looked for, except any that an order of spins or orbitals brings, so the crystal may be unstable against one.", "Through its 6 O, Hf shares corners with 6 P. Through its 3 O and 1 Cl, P shares corners with 3 Hf.", "The strongest bonds, judged by their lengths, form layers, and the shortest contact between those is Cl–Cl at 3.21 Å.", "No moments survive from a start with parallel spins.", "The band gap is indirect, from M to Γ. The least direct gap lies at a point near k = (0, 0, 0.19). Here k is in the reciprocal axes of the conventional cell."]}, "run_times": {"relaxation_and_ground_state": ["The learned potential PET-MAD, first guess at the structure, which DFT may not use (11 atoms): 11 s on 4 vCPUs (AMD EPYC).", "r²SCAN+rVV10 single point, 3 runs (11 atoms): from 7 s (36 k-points) to 21 s (72 k-points, spin-polarised) on 4 vCPUs (Intel Xeon), summing to 46 s.", "r²SCAN+rVV10 relaxation, 3 runs (11 atoms): from 9 s (36 k-points, 3 steps) to 19 s (72 k-points, 7 steps) on 4 vCPUs (Intel Xeon), summing to 44 s.", "r²SCAN+rVV10 relaxation (11 atoms, 288 k-points, 2 steps): 4 s on 16 vCPUs (AMD EPYC).", "r²SCAN+rVV10 single point with band energies (11 atoms, 72 k-points, bands at 78 k-points): 8 s on 16 vCPUs (Intel Xeon).", "r²SCAN+rVV10 single point with band energies (11 atoms, 72 k-points, bands at 20 k-points): 16 s on 4 vCPUs (Intel Xeon).", "r²SCAN+rVV10+SOC single point with band energies (11 atoms, 36 k-points, bands at 10 k-points): 6 s on 16 vCPUs (Intel Xeon).", "Together these used 13 vCPU-minutes."]}}